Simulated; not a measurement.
{"formula": "LaInS2", "space_group": "R3m", "property": "Bader charges", "method": {"name": "r²SCAN+rVV10, with Bader's analysis of the density", "program": "our DFT code", "known_error": "In our tests on over 100 crystals, our DFT code's and VASP's mean charges of an element differed by 0.01 e in the median, and by about 0.3 e at most, in perchlorates, where our DFT code's match a calculation with all the electrons."}, "notes": ["A Bader charge is not an oxidation state: in a salt it's usually smaller, and in an alloy it also counts how the atoms share the space.", "Our own script averages the atoms' charges, and gives any maximum of the density on a bond between two like atoms of a non-metal or metalloid to those atoms.", "The remaining notes are on the crystal's structure and ground state.", "The gap in r²SCAN+rVV10 is typically 20 to 30% too narrow, by our tests."], "values": {"mean_charges_e": {"La": 1.89, "In": 0.65, "S": -1.27}, "mean_basin_volumes_Å3": {"La": 21.1, "In": 30.6, "S": 31.5}}, "structure": {"cell": {"a": 4.24, "c": 22.109}, "sites": [["La", "3a", 0, 0, 0], ["In", "3a", 0, 0, 0.1721], ["S", "3a", 0, 0, 0.3976], ["S", "3a", 0, 0, 0.5912]], "relaxed_in": "r²SCAN+rVV10", "starting_structure": "a calculated one from the Alexandria database"}, "ground_state": {"method": "r²SCAN+rVV10", "program": "our DFT code", "energy_above_hull_meV_per_atom": 167, "magnetic_order": "none"}, "run_times": {"this_property": ["Our DFT code, r²SCAN+rVV10 single point with Bader charges (4 atoms, 392 k-points): 9 s on 4 vCPUs (AMD EPYC)."]}}